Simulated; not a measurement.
{"formula": "Ir4PtIn5", "space_group": "P4/mmm", "property": "electric field gradients and quadrupole couplings", "method": {"name": "r²SCAN", "program": "dft", "known_error": "These runs use's own PAW data, which differ from the ground state's."}, "notes": ["The gradients are for atoms at rest. Vzz is the tensor's principal value of largest size. A coupling is the size of eQVzz/h, for the isotope's tabulated quadrupole moment Q (Stone, IAEA, INDC(NDS)-0833, 2021). A site's number counts its element's sites in the structure's order.", "Spin–orbit coupling is left out, which can move the gradients at and beside Pt, Ir and In. In our tests it moved some heavy elements' by next to nothing, and Bi's in Bi₂Se₃ by over half.", "We haven't compared a gradient at Pt with measurement, so the known error doesn't cover it."], "caution": "Some of these results are doubtful; see the notes after them.", "values": {"sites": {"Pt": {"Vzz_1e21_V_per_m2": 7.08, "asymmetry": 0.0}, "Ir1": {"Vzz_1e21_V_per_m2": 13.2, "asymmetry": 0.0, "Vzz_axis": "along c", "isotope": "191Ir", "quadrupole_coupling_size_MHz": 260, "highest_NQR_line_MHz": 130}, "Ir2": {"Vzz_1e21_V_per_m2": 14.2, "asymmetry": 0.0, "Vzz_axis": "along c", "isotope": "191Ir", "quadrupole_coupling_size_MHz": 281, "highest_NQR_line_MHz": 140}, "In1": {"Vzz_1e21_V_per_m2": -3.99, "asymmetry": 0.0, "isotope": "115In", "quadrupole_coupling_size_MHz": 74.5, "highest_NQR_line_MHz": 12.4}, "In2": {"Vzz_1e21_V_per_m2": -3.13, "asymmetry": 0.0, "isotope": "115In", "quadrupole_coupling_size_MHz": 58.5, "highest_NQR_line_MHz": 9.75}, "In3": {"Vzz_1e21_V_per_m2": -3.7, "asymmetry": 0.0, "isotope": "115In", "quadrupole_coupling_size_MHz": 69.1, "highest_NQR_line_MHz": 11.5}}}, "structure": {"cell": {"a": 3.061, "c": 18.072}, "sites": [["Pt", "1a", 0, 0, 0], ["Ir", "2g", 0, 0, 0.2026], ["Ir", "2g", 0, 0, 0.4011], ["In", "1d", 0.5, 0.5, 0.5], ["In", "2h", 0.5, 0.5, 0.1055], ["In", "2h", 0.5, 0.5, 0.3027]], "relaxed_in": "r²SCAN", "starting_structure": "a guess, made by putting other elements into a known structure and scaling its cell"}, "ground_state": {"method": "r²SCAN", "program": "dft", "energy_above_hull_meV_per_atom": 88, "magnetic_order": "none"}, "notes_on_the_results": {"notes": ["By Löwdin's projections in the DFT code, Ir1's d orbitals hold 8.24 electrons, and dxy + dx²−y² − (dxz + dyz)/2 − dz² is −0.10, with z along the axis of Vzz; Ir2's d orbitals hold 8.25 electrons, and dxy + dx²−y² − (dxz + dyz)/2 − dz² is −0.08, with z along the axis of Vzz. These counts move charge from anions to cations, so they compare only between sites with like neighbours, and to about 0.03 electron. A positive imbalance makes Vzz more positive, but uneven p orbitals, which aren't counted, often outweigh it.", "The gradient at Pt is what is left of large parts that cancel.", "The gradient at Ir1 and Ir2 is less sure than the known error says.", "At Pt, In1, In2 and In3, a coarser mesh of k-points may change the gradient by up to a quarter, or by 0.04 × 10²¹ V/m² where it is small."]}, "run_times": {"this_property": ["r²SCAN single point with electric field gradients (10 atoms, 2,352 k-points): 2.1 min on 4 vCPUs (Intel Xeon).", "r²SCAN single point with electric field gradients on a coarser k-mesh as a check (10 atoms, 1,156 k-points): 64 s on 4 vCPUs (Intel Xeon).", "r²SCAN single point (10 atoms, 512 k-points): 25 s on 4 vCPUs (AMD EPYC).", "Together these used 15 vCPU-minutes."]}}